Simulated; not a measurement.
{"formula": "Hg5At2", "space_group": "C2/m", "property": "relaxed structure and formation energy", "method": {"name": "r²SCAN+rVV10", "program": "our DFT code", "known_error": "On compounds with a large volume per atom in our tests, it missed measured formation enthalpies by 0.06 eV per atom and volumes by 1.7% on average."}, "notes": ["A learned potential took the relaxation's first steps, and DFT finished it. No distortion of lower symmetry was looked for, except any that an order of spins or orbitals brings, so the crystal may be unstable against one.", "The values with spin–orbit coupling rest on a further run, with no atom moved. All the others leave it out. In our tests on six compounds, our DFT code and VASP differed by 0.01 eV per atom on average in the coupling's effect on the formation energy.", "The hull is built from a list of measured and predicted phases of these elements, in the same method. Most of those were relaxed by a learned potential and then loosely by DFT, which in a few left the potential's cell as it was.", "A label such as Hg1 counts that element's sites, in the structure's order.", "Nearly all the compounds of At from which the hull is built are copies of like elements' compounds, so a missing competing phase is likelier than usual.", "Spin–orbit coupling, left out unless a result names it, is strong in At. In our r²SCAN tests it raised four astatides' formation energies by 0.2 eV per At atom, lowered KAtF₄'s by as much, and narrowed the astatides' gaps by up to 0.9 eV.", "Astatine has no stable isotope, so this crystal is radioactive.", "Its two gaps alone don't show whether spin–orbit coupling has inverted the bands.", "Without spin–orbit coupling, a narrow gap in r²SCAN+rVV10 of a compound of Sb, Te, Hg or Tl can be too wide as well as too narrow.", "With spin–orbit coupling a gap in r²SCAN+rVV10 is usually too narrow, unless the bands are inverted, so it needn't be nearer the real one than the gap without."], "caution": "Some of these results are doubtful; see the notes after them.", "structure": {"cell": {"a": 11.663, "b": 6.749, "c": 6.957, "beta": 124.8}, "sites": [["Hg", "2a", 0, 0, 0], ["Hg", "4e", 0.25, 0.25, 0], ["Hg", "4i", 0.1258, 0, 0.5405], ["At", "4i", 0.3962, 0, 0.6298]], "relaxed_in": "r²SCAN+rVV10", "before_relaxation": {"source": "a guess, made by putting other elements into another crystal's structure, with its cell estimated from like compounds, by learned potentials and a fit to DFT's volumes", "space_group": "C2/m", "cell": {"a": 11.809, "b": 6.771, "c": 7.248, "beta": 123.91}, "sites": [["Hg", "2a", 0, 0, 0], ["Hg", "4e", 0.25, 0.25, 0], ["Hg", "4i", 0.1261, 0, 0.5496], ["At", "4i", 0.3896, 0, 0.6285]]}}, "values": {"formation_energy_eV_per_atom": -0.094, "energy_above_hull_meV_per_atom": 9, "band_gap_eV": 0.64, "gap_is_direct": false, "least_direct_gap_eV": 0.68, "density_g_per_cm3": 10.51, "volume_Å3_per_atom": 32.12, "magnetic_order": "none", "formation_energy_with_spin_orbit_eV_per_atom": -0.055, "band_gap_with_spin_orbit_eV": 0.24, "least_direct_gap_with_spin_orbit_eV": 0.44, "dimensions_of_bonding": 3, "is_polar": false, "nearest_neighbours_Å": {"Hg–Hg": 2.65, "Hg–At": 2.85}, "neighbours": {"Hg1": "6 Hg (2 at 3.16 and 4 at 3.37 Å)", "Hg2": "6 Hg (2 at 3.14 and 4 at 3.37 Å)", "Hg3": "4 Hg (1 at 2.65, 2 at 3.14 and 1 at 3.16 Å) and 3 At (1 at 2.85 and 2 at 3.54 Å)", "At": "3 Hg (1 at 2.85 and 2 at 3.54 Å)"}, "lowest_mixture_of_other_formulas": [{"formula": "HgAt", "space_group": "I4/mmm", "share_of_atoms": 0.571, "formation_energy_eV_per_atom": -0.181, "structure_is_by_analogy": true}, {"formula": "Hg", "share_of_atoms": 0.429}], "energy_above_that_mixture_meV_per_atom": 9}, "notes_on_the_results": {"notes": ["With a gap as narrow as this crystal's, r²SCAN+rVV10 can put the wrong valley lowest, as it does in Ge.", "The formation energy is relative to solid Hg and solid At₂ (a calculated form, as the solid has never been made).", "Another structure of this formula, one built by analogy with a form of Hg₅Br₂, in space group C2/c, lies 24 meV per atom above the crystal.", "The relaxed crystal is itself among the listed phases, one built by analogy with a form of Hg₅I₂.", "No moments survive from a start with parallel spins.", "The band gap is indirect, from a point near k = (0.74, 0, 0.06) to Γ. The least direct gap lies at a point near k = (0.65, 0, 0.06). Here k is in the reciprocal axes of the conventional cell."]}, "run_times": {"relaxation_and_ground_state": ["The learned potential PET-MAD, first guess at the structure, which DFT may not use (7 atoms): 17 s on 4 vCPUs (AMD EPYC).", "Our DFT code, r²SCAN+rVV10 single point, 3 runs (7 atoms): from 20 s (48 k-points) to 79 s (48 k-points, spin-polarised) on 4 vCPUs (Intel Xeon), summing to 2.5 min.", "Our DFT code, r²SCAN+rVV10 relaxation, 2 runs (7 atoms): 91 s (72 k-points, 22 steps) and 2.1 min (180 k-points, 11 steps) on 16 vCPUs.", "Our DFT code, r²SCAN+rVV10 single point with band energies (7 atoms, 5×5×5 k-mesh, bands at 150 k-points): 23 s on 16 vCPUs (Intel Xeon).", "Our DFT code, r²SCAN+rVV10 single point with band energies, 2 runs (7 atoms, 5×5×5 k-mesh): 39 s (bands at 22 k-points) and 46 s (bands at 49 k-points) on 4 vCPUs (Intel Xeon).", "Our DFT code, r²SCAN+rVV10+SOC single point with band energies, 2 runs (7 atoms, 48 k-points): 22 s (bands at 14 k-points) and 10 min (with a search for the band edges over many further k-points) on 16 vCPUs.", "Together these used 4.2 vCPU-hours."]}}